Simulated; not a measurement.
{"fragment": "CCHCHC(C)O", "formula": "C5H2O", "face": "Ir(211)", "about": "Part of a network of reactions for the thermal atomic layer deposition of Ir on itself. The slab was cut from the crystal at rev-vdW-DF2's lattice (a = 3.859 Å), and is 8.5 Å thick, with its lowest 50% of atoms held. It has (111) terraces three atoms wide, between (100) steps. In rev-vdW-DF2's tests of this slab with Cl, CO and an adatom, a finer k-mesh than the energies' moved an energy of adsorption by up to 0.008 eV (0.4%), a wider cell (where the site was the same) by 0.009 eV (0.5%), and more held layers by 0.02 eV (1.2%), where the percentages are of those energies' mean size.", "method": "Plane-wave PAW DFT. rev-vdW-DF2 made the structures and vibrations, from starts that learned potentials proposed, and r²SCAN+rVV10, optB88-vdW and RPBE are single points on those structures. optB88-vdW is close kin to rev-vdW-DF2, so their agreement shows little, and RPBE has no dispersion, so it binds large fragments too weakly. A star marks what is adsorbed. Each fragment is alone in its cell on a clean face, where a film that grows is crowded and rough. Energies are electronic, with no zero-point energy unless they say so. The slab is Ir72, with its lowest 36 atoms held, in a cell of 1.09 nm² by 25 Å, with a dipole correction. Its k-mesh is 2×2 shifted for structures and 3×3 shifted for energies, which are extrapolated from a Gaussian smearing of 0.2 eV. Each energy had a search for lower electronic states. rev-vdW-DF2's also tested for a magnet, and the other methods have spin only where it found one. Free molecules and solids were relaxed in rev-vdW-DF2 too, in cells and meshes of their own, and each method has one cutoff for them and the slab. Atoms count as bonded within 1.22 times the sum of their covalent radii plus 0.1 Å, and hollows of different stacking aren't told apart. Wavenumbers are with the slab held still, so by the reduced mass the stretch of a bond to one of its atoms is too low, by up to about half where that atom is much the lighter.", "search": "The learned potential PET-MAD relaxed 112 starts, which were made by docking it at random sites. It then tried 96 changes to the lowest. Another learned potential relaxed 144 more starts. DFT relaxed 5 of the proposed structures.", "known_errors": ["Against 9 binding energies of H, O and small molecules on Ru, Rh and Ir, derived from measurements, the mean absolute error was 0.33 eV (29% of the mean size) in rev-vdW-DF2, 0.49 (43%) in r²SCAN+rVV10, 0.33 (29%) in optB88-vdW and 0.29 (25%) in RPBE. In rev-vdW-DF2, all of them were too strong. RPBE's error is mostly that of NH₃ and two alkanes, which it binds too weakly or not at all. In rev-vdW-DF2, 7 differences between them of over 0.2 eV (0.61 on average) were 25% off, and 100% had the right sign. So rev-vdW-DF2 missed our pass mark (0.2 eV and 25%, with differences under 50% off and 85% right in sign). Trends between faces are barely tested. No measured case had a halogen, a precursor or a large ligand, or was on Mo or a compound.", "A random 75 early fragments were searched again, about three times as hard and from another seed. In rev-vdW-DF2 that found a state over 0.1 eV lower (3% of a mean formation energy) in 6 of them, by at most 0.8 eV. The larger ones among them had had about 50 to 65 starts on PET-MAD, where later ones have 112."], "first_starts_that_became_something_else_on_PET-MAD": {"CCHCHCCO*": 6, "cyclo[C(O)CCCHCH]*": 3, "CHCH(C)C(C)O*": 1, "cyclo[C(C)CHCHCO]*": 1, "others": 3}, "formation_energy_eV": {"reaction": "5 CH4(g) + H2O(g) → CCHCHC(C)O* + 10 H2(g)", "rev-vdW-DF2": 5.04, "r²SCAN+rVV10": 5.5, "optB88-vdW": 5.28, "RPBE": 7.23, "range": "2.19 eV, 38% of their mean size (0.46 eV without RPBE)", "signs": "agree"}, "in_rev-vdW-DF2": {"bonded": "C to 3 Ir (×2); C to 1 Ir (×2); O to 1 Ir", "bonds_to_the_slab_Å": {"C1–Ir(s)": [2.02, 2.03, 2.06], "C4–Ir(s)": [2.15], "C6–Ir(s)": [2.47], "C7–Ir(s)": [2.02, 2.03, 2.05], "O8–Ir(s)": [2.08]}, "own_bonds_Å": {"C1–C2": 1.45, "C2–H3": 1.1, "C2–C4": 1.47, "C4–H5": 1.09, "C4–C6": 1.47, "C6–C7": 1.47, "C6–O8": 1.32}, "bader_charge_e": -1.03, "bader_charges_e": {"C1": -0.34, "C2": -0.06, "H3": 0.09, "C4": -0.1, "H5": 0.08, "C6": 0.65, "C7": -0.36, "O8": -0.99}, "work_function_eV": {"clean": 5.53, "with_it": 5.19}, "d_band_centre_of_the_bonded_atoms_when_clean_eV": -2.15, "largest_move_of_a_slab_atom_Å": 0.17, "wavenumbers_cm-1": "167 251 263 345 392 423 454 466 498 520 584 601 683 763 872 914 1015 1125 1168 1212 1288 1328 3011 3056", "poses_and_their_eV_above_it_on_the_structures_mesh": [["C to 3 Ir (×2); C to 1 Ir (×2); O to 1 Ir", 0.0], ["C to 3 Ir (×2); O to 1 Ir", 0.25], ["C to 3 Ir (×2); O to 1 Ir", 0.26], ["C to 3 Ir (×2); O to 2 Ir", 0.45], ["C to 3 Ir (×2)", 0.64]], "structure_Å": "C1 0.00 0.00 0.13; C2 -0.59 -0.60 1.30; H3 0.07 -1.03 2.07; C4 -1.94 -0.22 1.73; H5 -2.29 -0.59 2.70; C6 -2.67 0.95 1.23; C7 -2.18 1.78 0.12; O8 -3.86 1.24 1.75; Ir(s) 0.84 -1.11 -1.35; Ir(s) -1.31 0.62 -1.33; Ir(s) 1.18 1.49 -0.57; Ir(s) -2.83 -1.23 0.06; Ir(s) -3.46 2.39 -1.33; Ir(s) -0.99 3.26 -0.56; Ir(s) -4.93 0.60 0.09"}, "run_times": ["a search for a fragment's poses with the learned potential PET-MAD (80 atoms): 1,236 s on 16 vCPUs (Intel Xeon).", "relaxations with a learned potential, and not DFT (80 atoms): 20 s on one shared H100.", "rev-vdW-DF2 relaxation of a slab, 6 runs (72 to 80 atoms): 37 to 154 s each on 16 vCPUs (AMD EPYC, Intel Xeon).", "rev-vdW-DF2 single point on a slab, with a search for lower electronic states, 3 runs (72 to 80 atoms): 23 to 575 s each on 16 vCPUs (AMD EPYC, Intel Xeon).", "r²SCAN+rVV10 single point on a slab, with a search for lower electronic states, 2 runs (72 to 80 atoms): 120 to 551 s each on 16 vCPUs (AMD EPYC, Intel Xeon).", "optB88-vdW single point on a slab, with a search for lower electronic states, 2 runs (72 to 80 atoms): 48 to 94 s each on 16 vCPUs (AMD EPYC, Intel Xeon).", "RPBE single point on a slab, with a search for lower electronic states, 2 runs (72 to 80 atoms): 37 to 162 s each on 16 vCPUs (AMD EPYC, Intel Xeon).", "rev-vdW-DF2 force constants of an adsorbate by finite differences in the DFT code, 2 runs (80 atoms): 486 to 1,682 s each on 16 vCPUs (AMD EPYC, Intel Xeon)."]}